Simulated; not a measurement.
{"material": "amorphous SiO₂/largely crystalline HfO₂ with an oxide layer of 50% Ag and 50% Sn", "family": "dipole layers between amorphous silica and largely crystalline hafnia", "design": {"dopant": "Ag", "codopant": "Sn", "share": 50}, "added_cations_1e14_per_cm2": {"Ag": 3.63, "Sn": 3.63}, "method": "Learned potentials made this structure. NEP89 quenched the two films, and PET-MAD relaxed them, and then, with every mass set to 25 u, melted the middle of the stack at 5000 K, held it at 3200 K for 4.5 ps, cooled it to 1400 K in 9 ps and then to 100 K, and relaxed it. r²SCAN at 500 eV (PAW, Γ point, dipole correction) then relaxed it for up to 12 steps, towards 0.12 eV/Å. Atoms tagged 0 stayed where the potentials put them, and those tagged 2 moved as one body. The undoped stacks' and crystalline oxides' values were calculated beforehand in the DFT code, with the same PAW files. A threshold shift is the vacuum step of a blank, which is the same stack with a layer of HfO₂, less this stack's.", "check_against_measurements": "This method missed its check: for six elements, differences between mean shifts were 0.32 V off, where 0.25 was allowed and predicting no change gives 0.44. That supports a large change's direction, and not its size. The other quantities are unchecked. No measured shift was compared for Ag. No measured shift was compared for Sn.", "limits": "There is no silicon channel, gate metal or fixed charge, and the layer was put at the interface by hand. The potentials have no explicit long-range electrostatics. PET-MAD's energies favour large dipoles more than r²SCAN's do, so it probably exaggerates differences between layers. The slab's free faces can set its gap. The melt's height is fixed by an assumed volume for each oxide, which the added thickness mostly repeats.", "note": "This is one small glass. Its step scatters from glass to glass by 0.6 to 1.2 V, depending on the layer, so only the mean of many is a prediction. A state's shares are as the DFT code divides it among the atoms, and another division would give other shares.", "zero_of_the_shifts": "The blank only adds HfO₂ to HfO₂, which should shift nothing, yet its vacuum step lies 0.26 ± 0.05 V from that of the stack with no layer, for an unknown cause. So the zero of these shifts is unsure by about that much, and those from the blank were mostly more negative than the measured ones.", "threshold_shift_of_all_cells_V": {"mean": -0.548, "standard_error": 0.089, "cells": 108, "mean_from_the_stack_with_no_layer": -0.274}, "r2SCAN": {"vacuum_step_hafnia_less_silica_eV": -0.83, "slab_gap_eV": 2.199, "highest_filled_state_shares": {"O": 0.48, "Si": 0.0, "Hf": 0.03, "Ag": 0.48, "Sn": 0.0}, "lowest_empty_state_shares": {"O": 0.52, "Si": 0.03, "Hf": 0.04, "Ag": 0.27, "Sn": 0.14}, "threshold_shift_V": -0.46, "largest_force_left_eV_per_angstrom": 0.113, "dopants": {"Ag": {"effective_coordination_number": 3.54, "oxygen_bond_angstrom": 2.394, "share_of_its_oxygens_on_Si": 0.36, "share_of_its_oxygens_on_Hf": 0.64}, "Sn": {"effective_coordination_number": 5.08, "oxygen_bond_angstrom": 2.02, "share_of_its_oxygens_on_Si": 0.5, "share_of_its_oxygens_on_Hf": 0.61}}, "Si_O_Si_bridges": 42, "oxygens_on_one_Si": 11, "O_O_bonds": 0}, "structure_from_the_learned_potentials": {"cell_angstrom": [10.5, 10.5, 29.0], "elements": "O Si O Si O O O Si Si Si Si O O O O O O O Si O O O O O O O O Si Si O O O Si Si Si Si O O O O O Si O Si Si O O Si O O O Si Si Si O O Si O O O O O O O O O O Si Si O O Si O O O Hf Hf O O O O Hf Hf O O Hf O O O Hf Hf O Hf O O O O O O Hf Hf Hf O Hf Hf O O O O O O O O O Hf Hf Hf O O O O Hf Hf O O O Hf O O Hf O Hf Hf O Hf O O O O Hf O O O O Ag O O O Sn Sn O O O Ag Sn O O Ag Ag Sn O O", "tags": "000111001000100001110011001000101100001100001110000111111100111110111110122111221122221221111121112222111211111111122221222222111121212122122222111111111111111111", "positions_angstrom": [[5.39, 8.342, 5.936], [2.246, 3.444, 6.02], [2.34, 6.485, 8.004], [4.278, 9.411, 11.559], [8.872, 5.374, 10.736], [8.088, 4.623, 13.174], [1.194, 2.421, 5.302], [0.856, 8.887, 6.518], [7.909, 4.394, 11.601], [4.861, 2.137, 6.634], [2.404, 6.354, 6.375], [0.125, 1.775, 7.627], [9.71, 9.207, 10.529], [1.341, 10.381, 6.081], [5.27, 7.155, 8.252], [6.27, 3.005, 6.646], [5.158, 4.375, 8.495], [4.183, 3.363, 10.67], [2.217, 1.02, 11.135], [9.956, 6.303, 14.422], [3.773, 2.955, 5.727], [7.704, 4.504, 8.53], [1.788, 6.378, 13.033], [3.881, 5.778, 11.638], [3.962, 6.274, 6.006], [1.108, 8.76, 8.116], [3.459, 8.293, 12.412], [6.443, 4.4, 7.499], [5.823, 9.786, 6.55], [7.312, 9.922, 5.961], [7.709, 0.288, 10.528], [1.628, 7.661, 5.78], [4.78, 4.438, 11.759], [9.06, 0.733, 14.222], [0.986, 2.712, 8.607], [5.941, 8.342, 9.107], [6.418, 5.698, 6.507], [5.719, 9.681, 8.178], [2.837, 1.802, 12.434], [3.359, 10.432, 10.674], [4.353, 1.982, 8.186], [0.433, 1.247, 6.124], [5.031, 0.62, 6.076], [8.786, 10.09, 6.514], [10.29, 9.646, 11.986], [5.192, 8.564, 10.523], [5.023, 10.224, 12.732], [1.553, 7.498, 9.018], [9.752, 8.802, 6.25], [9.444, 0.815, 5.662], [1.853, 4.984, 5.685], [2.805, 6.937, 11.883], [9.532, 5.165, 9.269], [0.694, 7.22, 13.942], [0.99, 0.161, 11.723], [8.646, 6.414, 18.495], [7.206, 1.764, 10.936], [6.31, 2.227, 9.69], [0.121, 3.906, 9.255], [8.699, 10.322, 8.129], [7.535, 8.316, 9.411], [6.318, 4.746, 11.376], [4.576, 3.782, 13.271], [10.473, 6.504, 9.016], [1.685, 1.895, 9.862], [2.088, 3.343, 7.619], [2.082, 7.459, 10.503], [8.438, 9.673, 9.605], [4.955, 2.982, 9.293], [8.365, 2.889, 11.133], [6.411, 1.917, 12.328], [5.295, 6.881, 6.65], [6.199, 4.189, 20.03], [7.745, 0.621, 23.694], [7.417, 9.371, 21.88], [5.137, 2.397, 19.45], [0.554, 1.985, 16.083], [6.027, 0.654, 20.09], [10.186, 0.626, 23.643], [4.888, 9.377, 21.684], [8.47, 8.362, 15.997], [3.594, 0.036, 16.498], [1.054, 4.121, 22.169], [2.494, 4.12, 23.695], [4.935, 7.625, 23.642], [8.891, 5.871, 23.269], [5.858, 7.621, 19.981], [7.745, 4.121, 23.698], [2.168, 2.371, 21.881], [0.062, 2.462, 19.368], [4.96, 5.83, 19.506], [0.269, 8.418, 12.931], [1.294, 9.297, 19.258], [9.79, 1.37, 17.685], [2.495, 0.62, 23.695], [2.249, 1.198, 15.65], [7.603, 3.371, 15.873], [10.051, 0.122, 15.406], [7.417, 2.372, 21.882], [3.639, 5.87, 23.27], [3.64, 9.369, 23.269], [6.304, 4.122, 22.17], [1.358, 2.86, 17.818], [10.17, 5.844, 19.592], [5.054, 9.458, 19.451], [2.167, 9.371, 21.881], [7.548, 0.61, 14.762], [5.957, 5.635, 17.738], [9.672, 2.241, 14.284], [0.711, 5.96, 17.812], [2.148, 9.316, 17.355], [6.42, 2.774, 17.946], [9.106, 3.882, 19.097], [0.81, 7.515, 20.068], [7.627, 4.533, 17.833], [1.054, 0.621, 22.17], [8.891, 2.371, 23.271], [10.186, 4.126, 23.639], [10.14, 2.378, 21.685], [4.931, 1.404, 15.239], [7.746, 7.621, 23.695], [1.055, 7.621, 22.167], [8.89, 9.371, 23.27], [2.495, 7.619, 23.693], [10.139, 9.38, 21.683], [10.138, 5.88, 21.684], [9.845, 7.013, 16.58], [10.175, 8.764, 17.966], [0.841, 0.65, 19.959], [2.336, 4.716, 17.902], [2.167, 5.869, 21.881], [3.1, 7.602, 16.661], [6.304, 7.621, 22.169], [3.828, 8.869, 15.296], [6.304, 0.62, 22.169], [0.545, 3.924, 15.485], [7.417, 5.87, 21.883], [10.186, 7.626, 23.64], [7.116, 0.052, 17.42], [3.64, 2.37, 23.271], [4.89, 2.377, 21.686], [4.935, 4.125, 23.642], [4.936, 0.622, 23.641], [4.888, 5.88, 21.685], [2.426, 4.114, 14.216], [8.68, 5.393, 16.303], [3.281, 6.5, 18.58], [3.184, 9.374, 19.68], [6.666, 1.645, 16.291], [9.204, 4.284, 14.705], [1.211, 7.609, 15.46], [3.806, 3.947, 19.051], [4.348, 0.966, 18.12], [5.18, 4.636, 15.57], [4.681, 1.664, 13.204], [4.698, 8.689, 17.583], [1.01, 4.225, 19.981], [6.016, 9.204, 14.665], [6.586, 7.724, 16.938], [8.982, 10.027, 17.059], [3.138, 5.508, 16.218], [9.163, 10.448, 12.834]]}, "structure_after_r2SCAN": {"cell_angstrom": [10.5, 10.5, 29.0], "elements": "O Si O Si O O O Si Si Si Si O O O O O O O Si O O O O O O O O Si Si O O O Si Si Si Si O O O O O Si O Si Si O O Si O O O Si Si Si O O Si O O O O O O O O O O Si Si O O Si O O O Hf Hf O O O O Hf Hf O O Hf O O O Hf Hf O Hf O O O O O O Hf Hf Hf O Hf Hf O O O O O O O O O Hf Hf Hf O O O O Hf Hf O O O Hf O O Hf O Hf Hf O Hf O O O O Hf O O O O Ag O O O Sn Sn O O O Ag Sn O O Ag Ag Sn O O", "tags": "000111001000100001110011001000101100001100001110000111111100111110111110122111221122221221111121112222111211111111122221222222111121212122122222111111111111111111", "positions_angstrom": [[5.39, 8.342, 5.936], [2.246, 3.444, 6.02], [2.34, 6.485, 8.004], [4.242, 9.425, 11.51], [8.862, 5.406, 10.708], [7.925, 4.676, 13.088], [1.194, 2.421, 5.302], [0.856, 8.887, 6.518], [7.847, 4.428, 11.514], [4.861, 2.137, 6.634], [2.404, 6.354, 6.375], [0.125, 1.775, 7.627], [9.714, 9.25, 10.469], [1.341, 10.381, 6.081], [5.27, 7.155, 8.252], [6.27, 3.005, 6.646], [5.158, 4.375, 8.495], [4.137, 3.371, 10.641], [2.184, 1.031, 11.12], [9.841, 6.363, 14.245], [3.773, 2.955, 5.727], [7.704, 4.504, 8.53], [1.738, 6.41, 12.972], [3.85, 5.806, 11.583], [3.962, 6.274, 6.006], [1.108, 8.76, 8.116], [3.466, 8.306, 12.398], [6.443, 4.4, 7.499], [5.823, 9.786, 6.55], [7.312, 9.922, 5.961], [7.671, 0.298, 10.494], [1.628, 7.661, 5.78], [4.751, 4.473, 11.691], [8.971, 0.824, 14.1], [0.986, 2.712, 8.607], [5.941, 8.342, 9.107], [6.418, 5.698, 6.507], [5.719, 9.681, 8.178], [2.835, 1.817, 12.389], [3.269, 10.399, 10.637], [4.353, 1.982, 8.186], [0.433, 1.247, 6.124], [5.031, 0.62, 6.076], [8.786, 10.09, 6.514], [10.236, 9.713, 11.934], [5.163, 8.565, 10.5], [5.016, 10.29, 12.616], [1.553, 7.498, 9.018], [9.752, 8.802, 6.25], [9.444, 0.815, 5.662], [1.853, 4.984, 5.685], [2.788, 6.967, 11.862], [9.533, 5.165, 9.255], [0.604, 7.258, 13.821], [0.916, 0.261, 11.727], [8.508, 6.545, 18.3], [7.204, 1.782, 10.905], [6.281, 2.231, 9.681], [0.121, 3.906, 9.255], [8.699, 10.322, 8.129], [7.529, 8.314, 9.413], [6.266, 4.783, 11.23], [4.581, 3.829, 13.202], [10.479, 6.502, 8.998], [1.689, 1.912, 9.847], [2.088, 3.343, 7.619], [2.07, 7.499, 10.495], [8.415, 9.683, 9.591], [4.937, 2.988, 9.285], [8.347, 2.927, 11.066], [6.43, 1.966, 12.303], [5.295, 6.881, 6.65], [6.077, 4.349, 19.803], [7.622, 0.784, 23.472], [7.293, 9.534, 21.658], [4.97, 2.554, 19.259], [0.456, 2.09, 15.908], [5.906, 0.833, 19.881], [10.062, 0.788, 23.421], [4.765, 9.54, 21.462], [8.343, 8.502, 15.812], [3.474, 0.138, 16.334], [0.931, 4.284, 21.947], [2.37, 4.282, 23.473], [4.812, 7.788, 23.42], [8.767, 6.034, 23.047], [5.726, 7.776, 19.75], [7.621, 4.284, 23.476], [2.044, 2.534, 21.659], [-0.074, 2.603, 19.168], [4.83, 5.987, 19.289], [0.232, 8.466, 12.82], [1.164, 9.451, 19.074], [9.653, 1.499, 17.5], [2.371, 0.783, 23.473], [2.163, 1.344, 15.477], [7.603, 3.396, 15.799], [9.986, 0.224, 15.263], [7.294, 2.535, 21.66], [3.516, 6.033, 23.048], [3.517, 9.532, 23.047], [6.181, 4.285, 21.948], [1.233, 2.984, 17.628], [10.043, 5.994, 19.389], [4.938, 9.634, 19.252], [2.043, 9.534, 21.659], [7.48, 0.688, 14.692], [5.816, 5.764, 17.512], [9.583, 2.331, 14.094], [0.569, 6.1, 17.61], [1.991, 9.436, 17.162], [6.246, 2.926, 17.753], [8.982, 4.025, 18.898], [0.723, 7.651, 19.854], [7.492, 4.646, 17.66], [0.93, 0.784, 21.948], [8.767, 2.534, 23.049], [10.062, 4.289, 23.417], [10.016, 2.541, 21.463], [4.865, 1.448, 15.123], [7.622, 7.784, 23.472], [0.931, 7.784, 21.945], [8.767, 9.534, 23.048], [2.371, 7.782, 23.471], [10.015, 9.543, 21.461], [10.015, 6.042, 21.462], [9.682, 7.125, 16.409], [10.027, 8.88, 17.818], [0.716, 0.809, 19.752], [2.184, 4.846, 17.724], [2.043, 6.032, 21.658], [2.947, 7.724, 16.478], [6.181, 7.784, 21.947], [3.674, 8.982, 15.111], [6.18, 0.783, 21.946], [0.418, 4.032, 15.327], [7.294, 6.033, 21.661], [10.062, 7.789, 23.418], [7.021, 0.147, 17.344], [3.516, 2.533, 23.049], [4.766, 2.539, 21.464], [4.811, 4.288, 23.42], [4.812, 0.785, 23.419], [4.765, 6.042, 21.463], [2.359, 4.175, 14.103], [8.478, 5.544, 16.095], [3.151, 6.651, 18.363], [3.062, 9.641, 19.442], [6.571, 1.717, 16.196], [9.078, 4.357, 14.586], [1.071, 7.688, 15.328], [3.661, 4.112, 18.874], [4.247, 1.131, 17.904], [5.126, 4.869, 15.401], [4.678, 1.716, 13.124], [4.559, 8.861, 17.385], [0.885, 4.385, 19.76], [5.928, 9.202, 14.498], [6.461, 7.882, 16.789], [8.873, 10.151, 16.892], [2.98, 5.603, 16.023], [9.065, 10.477, 12.747]]}, "run_times": ["melt and quench of 2 cells with the learned potential PET-MAD, 64 runs (162 atoms): 2,588 to 4,811 s each on 4 vCPUs (AMD EPYC, Intel Xeon).", "r²SCAN relaxation, 127 runs (162 atoms): 123 to 1,212 s each on 16 vCPUs (AMD EPYC, Intel Xeon).", "HSE06 single point, 3 runs (162 atoms): 427 to 565 s each on 16 vCPUs (AMD EPYC)."]}